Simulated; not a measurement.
{"formula": "La3Ni2Ga3", "space_group": "C2/m", "property": "optical response and colour of a metal", "method": {"name": "r²SCAN", "program": "dft", "known_error": "In our tests on 21 metals, its reflectance near 633 nm missed the measured one by 4 percentage points in the median, but by 19 to 28 in copper, TiN and AuAl₂, and in an earlier test by 38 in VN."}, "notes": ["The spectrum is that of independent particles, without local fields or spin–orbit coupling. The free electrons' damping isn't calculated, but taken as 0.1 eV. The transitions between bands are smeared by 0.1 eV, and their lifetimes, which would smooth peaks and dips, are left out.", "A reflectance is a flat surface's at normal incidence, and the colour is that of its mirror reflection in daylight. They and ε are means over polarisations. The film is free-standing and has that mean ε, and the sunlight is AM1.5G. The sphere is far smaller than the wavelength, and a value for a range is a mean over photon energy.", "r²SCAN misplaces the f levels of La, so the transitions from or to them are unreliable.", "The lowest plasmon is taken as the first energy at which ε₁ rises through zero with an ε₂ under 2, or under 5 if that zero is sharp. The strongest peak of energy loss can lie far higher. Over 8 eV ε₁ often grazes zero, so the plasmon can be many eV wide, and another zero could have counted. Its energy hasn't been tested against measurement."], "structure": {"cell": {"a": 16.641, "b": 4.234, "c": 5.14, "beta": 100.08}, "sites": [["La", "2a", 0, 0, 0], ["La", "4i", 0.156, 0, 0.5726], ["Ni", "4i", 0.2196, 0, 0.0884], ["Ga", "2d", 0, 0.5, 0.5], ["Ga", "4i", 0.3513, 0, 0.9301]], "relaxed_in": "r²SCAN", "starting_structure": "a calculated one from the Alexandria database"}, "values": {"unscreened_plasma_energy_of_free_electrons_eV": 2.3, "least_unscreened_plasma_energy_over_polarisations_eV": 2.16, "polarisation_of_plasmon_and_onset": "none, as they are those of the mean ε", "lowest_plasmon_eV": 12.68, "interband_onset_eV": null, "reflectance_percent": {"450 nm": 57, "550 nm": 55, "633 nm": 57, "650 nm": 58}, "permittivity_at_633_nm": {"ε1": -2.6, "ε2": 22}, "interband_ε2": {"0.5 eV": 74, "0.75 eV": 49, "1 eV": 37, "1.25 eV": 33, "1.5 eV": 28, "2 eV": 21, "3 eV": 12, "5 eV": 6.9}, "plasmonic_quality_−ε1/ε2_at_633_nm": 0.12, "colour_CIELAB": {"L*": 79, "a*": 1, "b*": 0, "C*": 1}, "sunlight_absorbed_by_an_opaque_piece_percent": 41, "daylight_through_a_10_nm_film_percent": 23, "width_of_hyperbolic_range_eV": 0.0, "absorption_of_a_small_sphere_in_water_um2_per_um3": {"400 to 700 nm": 16, "700 to 1350 nm": 4.8}, "mean_interband_ε2_from_800_to_2500_nm": 42}, "ground_state": {"method": "r²SCAN", "program": "dft", "energy_above_hull_meV_per_atom": 45, "magnetic_order": "none"}, "notes_on_the_results": {"notes": ["The free electrons' plasma energy is 2.30 eV (2.4 along b, 2.4 at 38° from a and 2.2 at 48° from c). The mean ε₁ first rises through zero at 0.37 eV, but with an ε₂ of 97 that is too damped to count as a plasmon. The lowest zero that is sharp, or has little loss, is the plasmon at 12.68 eV.", "The mean ε₂ of the transitions between bands is already over 1 at 0.3 eV, the lowest energy that is looked at, so no onset is given. A clear window, in which it stays under 1 just above the plasmon, is looked for only where the plasmon lies under 5 eV.", "At 633 nm, by axis, ε is −6.4 + 22i at 37° from a, −1.9 + 17i along b and 0.51 + 26i at 47° from c. Depending on the polarisation, the reflectance runs from 53 to 60%, a contrast of 7 points.", "The absorption of a small sphere of it in water has no strong, clear peak between 0.5 and 5 eV, but rises to 73 μm² per μm³ by 5 eV. The sphere's plasmon needs ε₁ near −3.5 and a small ε₂.", "From 0.52 eV to 1.99 eV, ε₁ is negative for one polarisation and positive for another, and that is the widest of several such stretches. But to count as hyperbolic it has to be larger in size than ε₂ in both, and no such range is 0.05 eV wide. Within that stretch it comes nearest at 1.27 eV, where ε is −8.4 + 30i along b and 9.4 + 34i at 22° from c."]}, "run_times": {"this_property": ["r²SCAN single point with independent-particle optics (8 atoms, 405 k-points, 97 empty bands, k·p interpolation between the k-points): 99 min on 4 vCPUs (AMD EPYC)."]}}